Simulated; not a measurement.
{"formula": "Hg(AsF6)F", "space_group": "P2_1/c", "property": "refractive index and optical absorption", "method": {"name": "r²SCAN+rVV10 by independent particles, moved to HSE06's gap, without excitons, local fields, phonons or spin–orbit coupling", "program": "dft", "known_error": "In our tests on 54 crystals with direct gaps over 1.2 eV, it missed the refractive index measured below the gap by 3% on average, while Abbe numbers were about a quarter too high, and absorption near the edge was often only half the measured."}, "notes": ["Local fields would lower the index and the absorption most for light polarised perpendicular to its chains. If p, d or f levels of Hg form a band edge, spin–orbit coupling mixes them, which can brighten a weak or forbidden transition, though not one that parity forbids, and can shrink the spread between polarisations.", "The onsets rest on HSE06's gap, which is too narrow in such halides, and leave out excitons, which lower a real edge and so take back part of that error. In our tests on five, that gap lay from 1.5 eV under the measured edge of absorption to 0.3 above it.", "The remaining notes are on the crystal's structure and ground state.", "The gap of a halide in r²SCAN+rVV10 is typically 25 to 35% too narrow, by our tests.", "With spin–orbit coupling a gap in r²SCAN+rVV10 is usually too narrow, so it needn't be nearer the real one than the gap without."], "caution": "Some of these results are doubtful; see the notes after them.", "structure": {"cell": {"a": 7.121, "b": 9.446, "c": 7.824, "beta": 107.1}, "sites": [["Hg", "4e", 0.1972, 0.2503, 0.4087], ["As", "4e", 0.3232, 0.5691, 0.6989], ["F", "4e", 0.1521, -0.002, 0.3004], ["F", "4e", 0.1926, 0.7269, 0.6615], ["F", "4e", 0.1457, 0.1804, 0.6437], ["F", "4e", 0.1795, -0.0087, -0.0104], ["F", "4e", 0.4695, 0.6285, 0.9033], ["F", "4e", 0.4372, 0.0956, 0.2325], ["F", "4e", 0.4909, 0.6325, 0.5958]], "relaxed_in": "r²SCAN+rVV10", "starting_structure": "a measured one from the Crystallography Open Database"}, "values": {"refractive_index_at_long_wavelengths": 1.53, "electronic_permittivity": 2.33, "refractive_index_at_589_nm": 1.54, "refractive_index_at_589_nm_by_polarisation": {"perpendicular to the bc plane": 1.51, "along b": 1.52, "along c": 1.58}, "birefringence_at_long_wavelengths": 0.067, "birefringence_at_589_nm": 0.073, "abbe_number": 55, "onset_of_direct_absorption_at_1_per_μm_eV": 5.35, "onset_above_band_gap_eV": 0.76, "onset_of_direct_absorption_at_10_per_μm_eV": 6.15, "direct_absorption_at_589_nm_per_μm": 0, "efficiency_of_an_ideal_solar_cell_0.5_μm_thick_by_direct_absorption_percent": 0.0}, "ground_state": {"method": "r²SCAN+rVV10", "program": "dft", "energy_above_hull_meV_per_atom": 0, "magnetic_order": "none"}, "notes_on_the_results": {"notes": ["Every transition is moved up by 1.37 eV, which makes the least direct gap 4.65 eV, as in HSE06. The band gap in HSE06 is 4.59 eV, and without phonons nothing is absorbed between the two.", "The transition across r²SCAN+rVV10's least direct gap, at Γ, is forbidden or nearly so: its Kane energy 2|p|²/m is under 0.01 eV. The first transition at that point whose mean Kane energy is 1 eV or more lies 1.53 eV higher.", "Direct absorption that is under 1 per μm, but can still matter in a thick piece, begins at the least direct gap of 4.65 eV.", "Some polarisation reaches 1 per μm at 5.04 eV, and at 5.62 eV all of them do, a spread of 0.58 eV. The first polarisation lies nearly perpendicular to the bc plane and the last along b, 90° apart.", "Up to 12 eV, the mean ε₂, smoothed by 0.1 eV, has peaks of 1.2 at 8.1 eV and 1.4 at 9.6 eV.", "Spin–orbit coupling, which is left out, narrows the least direct gap by 0.16 eV, and may move the onsets by as much.", "The remaining notes are on the crystal's structure and ground state.", "Its volume ends 6% smaller than in the measured structure from which it began. The calculation leaves out thermal and zero-point expansion.", "The ground state's band edges weren't searched for again with spin–orbit coupling, so its gap with that may be too wide."]}, "run_times": {"this_property": ["HSE06 single point with band energies (36 atoms, 12 k-points, bands at 7 k-points): 36 s on 16 vCPUs (Intel Xeon).", "r²SCAN+rVV10 single point with independent-particle optics (36 atoms, 45 k-points, 276 bands, k·p interpolation between the k-points): 57 s on 16 vCPUs (AMD EPYC).", "r²SCAN+rVV10 single point with independent-particle optics (36 atoms, 45 k-points, 1 k-point for the optics, 57 empty bands): 32 s on 16 vCPUs (Intel Xeon).", "Together these used 33 vCPU-minutes."]}}